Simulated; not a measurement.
{"series": "Pb through openings in graphene", "what_changes": "the opening", "about": "These values are gathered from the members' own records, and the series may have further members that aren't given here. A pair of members is compared in the methods that have both. The methods disagree on it if two put it in opposite orders, each by more than any stated margin, and it's otherwise too close to tell if one is within that margin. Signs are counted likewise. A percentage is null where the mean size is within the margin. Agreement between methods doesn't show that they're right.", "quantities": [{"quantity": "the barrier for one neutral atom to pass through, from where it lands on the upper face (0 where it falls into the opening; a low one can hide a deep trap, as it leaves out the energy to get away), in eV", "methods_and_checks": ["Plane-wave PAW DFT in our DFT code, on a neutral, free-standing sheet. r²SCAN+rVV10 (in TaS₂ and NbS₂, rev-vdW-DF2) relaxed the minima and paths, which the learned potential PET-MAD-S 1.6 proposed, and the other functionals are single points at its structures. The barriers are unchecked, as we found no measured one for a metal's passage through a known opening. Against related measurements, mostly on supported sheets or bulk crystals, r²SCAN+rVV10 missed two of our marks. Taking a top under the free atom's energy plus 0.3 eV as passable, it gave 4 of 5 reported outcomes (3 of them inferred with DFT's help), but not the only one that was blocked, Au at bilayer silica. For K on graphene it gave a binding 46% (0.46 eV) stronger, and a height just over 7% lower, than those on graphite, against marks of 25% and 7%. It met our marks on 6 bond lengths in graphene's holes (1.2% off on average; 4 are EXAFS fits of N-doped carbon powders) and on adatoms' sites and magnetism (5 of 6 right, but not Co's site). The search can miss a lower path or minimum. A second one, with other random starts and twice the effort, moved 5 of 58 random cases' barriers by over 0.1 eV: one down by 0.4 eV (53%), and four up by 8 to 14%. Another learned potential led DFT to a barrier over 0.1 eV lower in 2 of 27 (by 4 to 5%), and to such a deeper minimum in 1 of 28 (by 7% of its binding). Cells about twice as large moved 10 barriers by 0.05 eV on average (1.5% of their mean, but 45% of the smallest), and their binding energies by up to 7%, though the cases that depend most on the k-mesh weren't among them. In 4 cases VASP, on the same structures, differed by up to 0.02 eV in the barrier (at most 8%) and up to 0.13 eV in the binding energy (29% of that one)."], "members": [{"member": "a 21.8° tilt boundary of pentagons and heptagons", "note": "In r²SCAN+rVV10 the cell's moment is 2 μB at the upper landing and 0 at the top, so the barrier assumes that the spin changes freely on the way.", "r²SCAN+rVV10": 9.79, "HSE06+rVV10": 10.18, "rev-vdW-DF2": 9.37, "RPBE": 9.14}, {"member": "a Stone–Wales defect", "r²SCAN+rVV10": 8.37, "HSE06+rVV10": 8.56, "rev-vdW-DF2": 8.38, "RPBE": 8.48}, {"member": "no defect", "r²SCAN+rVV10": 13.05, "HSE06+rVV10": 13.3, "rev-vdW-DF2": 12.59, "RPBE": 12.48}, {"member": "a single C vacancy", "r²SCAN+rVV10": 5.9, "HSE06+rVV10": 5.53, "rev-vdW-DF2": 5.95, "RPBE": 6.17}, {"member": "a single C vacancy whose 3 rim atoms are replaced by N", "r²SCAN+rVV10": 6.1, "HSE06+rVV10": 6.27, "rev-vdW-DF2": 6.02, "RPBE": 5.78}, {"member": "a divacancy", "note": "A trap lies on the path, out of which the atom has to climb about 1.3 eV in r²SCAN+rVV10, more than the barrier from above. The highest hop stays outside the sheet, on one face, so the crossing itself is easier than the barrier. In r²SCAN+rVV10 the opening holds the atom 2.5 eV more tightly than the perfect sheet does, so getting away costs more than passing.", "r²SCAN+rVV10": 0.34, "HSE06+rVV10": 0.49, "rev-vdW-DF2": 0.43, "RPBE": 0.5}, {"member": "a divacancy rebuilt as three pentagons and three heptagons", "r²SCAN+rVV10": 8.55, "HSE06+rVV10": 8.69, "rev-vdW-DF2": 8.6, "RPBE": 8.74}, {"member": "a divacancy whose 4 rim atoms are replaced by N", "r²SCAN+rVV10": 4.99, "HSE06+rVV10": 5.02, "rev-vdW-DF2": 4.72, "RPBE": 4.68}, {"member": "a divacancy whose 4 rim atoms are replaced by N and O in turn", "r²SCAN+rVV10": 2.8, "HSE06+rVV10": 2.95, "rev-vdW-DF2": 2.58, "RPBE": 2.27}, {"member": "a divacancy whose 4 rim atoms are replaced by O", "note": "The highest hop stays outside the sheet, on one face, so the crossing itself is easier than the barrier.", "r²SCAN+rVV10": 1.87, "HSE06+rVV10": 1.96, "rev-vdW-DF2": 1.78, "RPBE": 1.84}, {"member": "a divacancy whose 4 rim atoms each carry one H", "r²SCAN+rVV10": 3.93, "HSE06+rVV10": 4.01, "rev-vdW-DF2": 3.71, "RPBE": 3.47}, {"member": "a trivacancy", "note": "In r²SCAN+rVV10 the opening holds the atom 3.4 eV more tightly than the perfect sheet does, so getting away costs more than passing.", "r²SCAN+rVV10": 1.5, "HSE06+rVV10": 1.47, "rev-vdW-DF2": 2.02, "RPBE": 2.35}, {"member": "a four-atom hole (one C and its three neighbours)", "r²SCAN+rVV10": 2.06, "HSE06+rVV10": 2.31, "rev-vdW-DF2": 2.56, "RPBE": 2.99}, {"member": "a four-atom hole (one C and its three neighbours) whose 6 rim atoms each carry one H", "r²SCAN+rVV10": 1.68, "HSE06+rVV10": 1.74, "rev-vdW-DF2": 1.57, "RPBE": 1.52}, {"member": "a six-atom hole (one ring)", "note": "A negative barrier means that those single points put the top's structure under the landing's, so that they show no barrier at that structure. In r²SCAN+rVV10 the cell's moment is 4 μB at the upper landing and 0 at the top, so the barrier assumes that the spin changes freely on the way. In r²SCAN+rVV10 the opening holds the atom 4.9 eV more tightly than the perfect sheet does, so getting away costs more than passing.", "r²SCAN+rVV10": 0.01, "HSE06+rVV10": -0.01, "rev-vdW-DF2": -0.01, "RPBE": 0.01}, {"member": "a six-atom hole (one ring) whose 6 rim atoms are replaced by N", "note": "From above the atom relaxes as far as it does from below, so no barrier was found on the way in. What holds it back is the depth of its minimum. In r²SCAN+rVV10 the opening holds the atom 4.3 eV more tightly than the perfect sheet does, so getting away costs more than passing.", "r²SCAN+rVV10": 0.0}, {"member": "a six-atom hole (one ring) whose 6 rim atoms are replaced by O", "note": "From above the atom relaxes as far as it does from below, so no barrier was found on the way in. What holds it back is the depth of its minimum. Another drop stopped further out, at a height of 2.4 Å and 0.5 eV higher in r²SCAN+rVV10, and the hop in from there wasn't climbed. In r²SCAN+rVV10 the opening holds the atom 0.5 eV more tightly than the perfect sheet does, so getting away costs more than passing.", "r²SCAN+rVV10": 0.0}, {"member": "a six-atom hole (one ring) whose 6 rim atoms each carry one F", "note": "A trap lies on the path, out of which the atom has to climb about 2.6 eV in r²SCAN+rVV10, more than the barrier from above.", "r²SCAN+rVV10": 0.76, "HSE06+rVV10": 1.17, "rev-vdW-DF2": 0.81, "RPBE": 0.78}, {"member": "a six-atom hole (one ring) whose 6 rim atoms each carry one H", "r²SCAN+rVV10": 1.92, "HSE06+rVV10": 2.09, "rev-vdW-DF2": 1.88, "RPBE": 1.97}], "agreement": {"margin": 0.1, "all methods": {"on_each_member's_sign": {"agree": 16, "disagree": 0, "too_close_to_tell": 1}, "on_each_pair's_order": {"agree": 129, "disagree": 5, "too_close_to_tell": 2}}, "HSE06+rVV10 against r²SCAN+rVV10": {"on_each_member's_sign": {"agree": 16, "disagree": 0, "too_close_to_tell": 1}, "on_each_pair's_order": {"agree": 135, "disagree": 0, "too_close_to_tell": 1}, "mean_difference": 0.124, "mean_absolute_difference_as_percent_of_the_mean_size": 4.0, "mean_absolute_difference_in_changes_between_members_as_percent_of_their_mean_size": 4.4}, "rev-vdW-DF2 against r²SCAN+rVV10": {"on_each_member's_sign": {"agree": 16, "disagree": 0, "too_close_to_tell": 1}, "on_each_pair's_order": {"agree": 130, "disagree": 3, "too_close_to_tell": 3}, "mean_difference": -0.0388, "mean_absolute_difference_as_percent_of_the_mean_size": 4.3, "mean_absolute_difference_in_changes_between_members_as_percent_of_their_mean_size": 6.8}, "RPBE against r²SCAN+rVV10": {"on_each_member's_sign": {"agree": 16, "disagree": 0, "too_close_to_tell": 1}, "on_each_pair's_order": {"agree": 129, "disagree": 5, "too_close_to_tell": 2}, "mean_difference": -0.0265, "mean_absolute_difference_as_percent_of_the_mean_size": 7.6, "mean_absolute_difference_in_changes_between_members_as_percent_of_their_mean_size": 11.8}}}, {"quantity": "the atom's binding energy in the deepest minimum that was found at the opening with the sheet's atoms in their places, from the free atom (positive where it binds), in eV", "methods_and_checks": ["Plane-wave PAW DFT in our DFT code, on a neutral, free-standing sheet. r²SCAN+rVV10 (in TaS₂ and NbS₂, rev-vdW-DF2) relaxed the minima and paths, which the learned potential PET-MAD-S 1.6 proposed, and the other functionals are single points at its structures. The barriers are unchecked, as we found no measured one for a metal's passage through a known opening. Against related measurements, mostly on supported sheets or bulk crystals, r²SCAN+rVV10 missed two of our marks. Taking a top under the free atom's energy plus 0.3 eV as passable, it gave 4 of 5 reported outcomes (3 of them inferred with DFT's help), but not the only one that was blocked, Au at bilayer silica. For K on graphene it gave a binding 46% (0.46 eV) stronger, and a height just over 7% lower, than those on graphite, against marks of 25% and 7%. It met our marks on 6 bond lengths in graphene's holes (1.2% off on average; 4 are EXAFS fits of N-doped carbon powders) and on adatoms' sites and magnetism (5 of 6 right, but not Co's site). The search can miss a lower path or minimum. A second one, with other random starts and twice the effort, moved 5 of 58 random cases' barriers by over 0.1 eV: one down by 0.4 eV (53%), and four up by 8 to 14%. Another learned potential led DFT to a barrier over 0.1 eV lower in 2 of 27 (by 4 to 5%), and to such a deeper minimum in 1 of 28 (by 7% of its binding). Cells about twice as large moved 10 barriers by 0.05 eV on average (1.5% of their mean, but 45% of the smallest), and their binding energies by up to 7%, though the cases that depend most on the k-mesh weren't among them. In 4 cases VASP, on the same structures, differed by up to 0.02 eV in the barrier (at most 8%) and up to 0.13 eV in the binding energy (29% of that one)."], "members": [{"member": "a 21.8° tilt boundary of pentagons and heptagons", "r²SCAN+rVV10": 0.81, "HSE06+rVV10": 0.87, "rev-vdW-DF2": 0.89, "RPBE": 0.32}, {"member": "a Stone–Wales defect", "r²SCAN+rVV10": 1.02, "HSE06+rVV10": 1.14, "rev-vdW-DF2": 1.22, "RPBE": 0.58}, {"member": "no defect", "r²SCAN+rVV10": 0.47, "HSE06+rVV10": 0.46, "rev-vdW-DF2": 0.47, "RPBE": -0.03}, {"member": "a single C vacancy", "r²SCAN+rVV10": 3.48, "HSE06+rVV10": 3.7, "rev-vdW-DF2": 3.65, "RPBE": 2.95}, {"member": "a single C vacancy whose 3 rim atoms are replaced by N", "r²SCAN+rVV10": 3.84, "HSE06+rVV10": 3.88, "rev-vdW-DF2": 3.85, "RPBE": 2.96}, {"member": "a divacancy", "r²SCAN+rVV10": 2.97, "HSE06+rVV10": 2.86, "rev-vdW-DF2": 2.72, "RPBE": 1.74}, {"member": "a divacancy rebuilt as three pentagons and three heptagons", "r²SCAN+rVV10": 2.19, "HSE06+rVV10": 2.51, "rev-vdW-DF2": 2.22, "RPBE": 1.52}, {"member": "a divacancy whose 4 rim atoms are replaced by N", "r²SCAN+rVV10": 4.7, "HSE06+rVV10": 4.65, "rev-vdW-DF2": 4.65, "RPBE": 3.68}, {"member": "a divacancy whose 4 rim atoms are replaced by N and O in turn", "r²SCAN+rVV10": 2.26, "HSE06+rVV10": 2.25, "rev-vdW-DF2": 2.22, "RPBE": 1.24}, {"member": "a divacancy whose 4 rim atoms are replaced by O", "note": "In its deepest minimum the guest has opened a bond of the sheet, and pushed one O 2.2 Å from its site. That minimum still counts, as each atom keeps at least half of its bonds.", "r²SCAN+rVV10": 0.76, "HSE06+rVV10": 0.61, "rev-vdW-DF2": 0.79, "RPBE": 0.11}, {"member": "a divacancy whose 4 rim atoms each carry one H", "r²SCAN+rVV10": 0.96, "HSE06+rVV10": 1.08, "rev-vdW-DF2": 1.07, "RPBE": 0.24}, {"member": "a trivacancy", "r²SCAN+rVV10": 3.87, "HSE06+rVV10": 4.1, "rev-vdW-DF2": 3.99, "RPBE": 3.18}, {"member": "a four-atom hole (one C and its three neighbours)", "r²SCAN+rVV10": 1.98, "HSE06+rVV10": 2.29, "rev-vdW-DF2": 2.06, "RPBE": 1.4}, {"member": "a four-atom hole (one C and its three neighbours) whose 6 rim atoms each carry one H", "r²SCAN+rVV10": 1.28, "HSE06+rVV10": 1.47, "rev-vdW-DF2": 1.53, "RPBE": 0.74}, {"member": "a six-atom hole (one ring)", "r²SCAN+rVV10": 5.38, "HSE06+rVV10": 5.66, "rev-vdW-DF2": 5.82, "RPBE": 5.0}, {"member": "a six-atom hole (one ring) whose 6 rim atoms are replaced by N", "r²SCAN+rVV10": 4.74, "HSE06+rVV10": 4.56, "rev-vdW-DF2": 4.85, "RPBE": 3.98}, {"member": "a six-atom hole (one ring) whose 6 rim atoms are replaced by O", "r²SCAN+rVV10": 0.92, "HSE06+rVV10": 0.8, "rev-vdW-DF2": 0.92, "RPBE": 0.06}, {"member": "a six-atom hole (one ring) whose 6 rim atoms each carry one F", "note": "In r²SCAN+rVV10 a minimum with an atom of the sheet out of its place lies 1.83 eV deeper.", "r²SCAN+rVV10": 0.52, "HSE06+rVV10": 0.54, "rev-vdW-DF2": 0.72, "RPBE": 0.01}, {"member": "a six-atom hole (one ring) whose 6 rim atoms each carry one H", "r²SCAN+rVV10": 1.03, "HSE06+rVV10": 1.09, "rev-vdW-DF2": 1.2, "RPBE": 0.53}], "agreement": {"margin": 0.1, "all methods": {"on_each_member's_sign": {"agree": 16, "disagree": 0, "too_close_to_tell": 3}, "on_each_pair's_order": {"agree": 153, "disagree": 2, "too_close_to_tell": 16}}, "HSE06+rVV10 against r²SCAN+rVV10": {"on_each_member's_sign": {"agree": 19, "disagree": 0}, "on_each_pair's_order": {"agree": 158, "disagree": 0, "too_close_to_tell": 13}, "mean_difference": 0.0705, "mean_absolute_difference_as_percent_of_the_mean_size": 6.0, "mean_absolute_difference_in_changes_between_members_as_percent_of_their_mean_size": 10.0}, "rev-vdW-DF2 against r²SCAN+rVV10": {"on_each_member's_sign": {"agree": 19, "disagree": 0}, "on_each_pair's_order": {"agree": 159, "disagree": 0, "too_close_to_tell": 12}, "mean_difference": 0.0874, "mean_absolute_difference_as_percent_of_the_mean_size": 5.4, "mean_absolute_difference_in_changes_between_members_as_percent_of_their_mean_size": 8.5}, "RPBE against r²SCAN+rVV10": {"on_each_member's_sign": {"agree": 16, "disagree": 0, "too_close_to_tell": 3}, "on_each_pair's_order": {"agree": 153, "disagree": 2, "too_close_to_tell": 16}, "mean_difference": -0.683, "mean_absolute_difference_as_percent_of_the_mean_size": 30.0, "mean_absolute_difference_in_changes_between_members_as_percent_of_their_mean_size": 14.0}}}]}